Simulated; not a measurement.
{"property": "core-level binding energies and their shifts (XPS)", "surface": "bare AlN(10-10)", "species": "H2 (hydrogen), after a reaction on the surface. It is split into H (bonded to the surface's N) and H (bonded to the surface's Al). Within the adsorbate 1 H–H bond opened.", "series": ["Core levels of the products of the adsorption of light diatomic gases on bare AlN(10-10), changing the molecule", "Core levels of the products of the adsorption of H2 on the bare nonpolar faces of hexagonal semiconductors, changing the compound"], "slab": "The slab was cut from the bulk crystal, with 4 bilayers and a bare, relaxed back. The lowest 2 are held. Here its cell has 48 Al, 48 N and 2 H in all, on 0.93 nm², which makes 1.08 of the added species per nm².", "definition": "A binding energy is the energy that takes one electron out of that atom's core shell, with the other electrons relaxed and the nuclei held, as in the main line of an X-ray photoelectron spectrum (XPS). It counts from the clean face's vacuum level, with the substrate's own lines held where they are on the clean face, as spectra are aligned in practice. A measured spectrum counts from the sample's Fermi level, and so lies several eV lower, so it's the distances between the lines here, the substrate's included, that compare with one. A shift is this line less the other, so that a positive one is a higher binding energy. Its initial-state part is the change in the depth of the shell's Kohn–Sham level without a hole, and its final-state part is the rest, which is negative where the hole is better screened. Satellites, multiplets and vibrations are left out.", "method": "Plane-wave PAW DFT in VASP 6.6.1, in r²SCAN, HSE06 and PBEsol, all on that one structure, with a cutoff of 450 eV, real-space projectors, Gaussian smearing of 0.05 eV, the Γ point, and the Coulomb kernel cut off across the vacuum. The PAW files are Al_GW, N_GW and H. Each energy is the difference of two self-consistent total energies, with and without the hole (ΔSCF). The hole is spherical and has no spin, and the rest of the core is frozen. The runs have no spin. The electron leaves the slab. Our own classical correction turns the thin slab, with a hole in every cell, into a thick solid with one hole. It treats the hole as a charge in a layered dielectric (after Komsa and Pasquarello, Phys. Rev. Lett. 110, 095505, 2013), whose permittivity is the slab's own answer to a field in r²SCAN. With a hole the bands' fillings are held, with few or no empty bands, so VASP's warnings of too few bands and of their order are expected. The energy is minimised until a step gains under 3 meV, or for at most 16 steps (twice, if those still gain over 30), in PBEsol from the ground state's orbitals, and then in each other functional from the last one's. That aims at the state which grows out of the ground state, though where the hole pulls an empty level down, electrons can drift into it. Charges are Bader's, from critic2, and count the hole's own. They're only a rough guide to a shift, since a hole makes its atom's basin swell, and the border between two atoms of one element moves easily. So a species' gain of Bader electrons overstates what the hole draws from the slab, most of all where its atom is bonded to the surface. A bond here is a distance within about 0.4 Å of the sum of two covalent radii.", "scale": "The calculation gives only differences, so each functional is made to match one measured line of each element, which no shift depends on: Al 2p3/2 at 72.7 eV from the Fermi level in aluminium (as given by Preobrajenski et al., 2021), with HSE06 made to match r²SCAN on AlCl3 gas instead; N 1s at 405.52 eV in NH3 gas (as given by Jana and Herbert, 2023). ", "known_errors": "Our lab check was on OH, water and small molecules on oxides, half of them on TiO₂. r²SCAN missed 14 measured shifts between two lines of one element in one sample by 0.30 eV on average, or 11% of their mean size (HSE06 by 0.31 eV and PBEsol by 0.29 eV), and by 1.1 at most, and had the right sign in 14 of the 14 of 0.2 eV or more. It missed 4 distances between lines of unlike elements by 0.34 eV on average, or 0.16% (HSE06 by 0.26 eV and PBEsol by 0.53 eV), and by 0.5 at most. That met our own marks. It had no case like this one, with such a species on this sort of substrate, so these values' errors may be larger. The scale of Al is set in a metallic crystal, and carries over to other materials less well. On such scales r²SCAN's binding energies of gases were off from measurements by -0.1 to +0.1 eV for Sn, -1.2 to -0.3 eV for Ti, -1.1 to -0.3 eV for Cr, +0.3 to +0.4 eV for Fe and +0.2 to +0.9 eV for Co (at most 0.3%), and no other element was tested. A distance between such a line and another element's has that error too, and shifts between like compounds should be surer. On the molecules by which we chose the PAW files, r²SCAN's shifts differed on average from those of all-electron PySCF, whose whole core relaxes, by 0.15 eV for Al (6%; 6 molecules; 0.09 eV in the final-state part alone) and 0.04 eV for N (1%; 8 molecules; 0.02 eV in the final-state part alone). In tests on a few insulators and semiconductors, a line moved by 0.03 eV on average and 0.16 at most with the holes twice as far apart, at the same coverage (21 holes, in PBEsol); by 0.03 eV on average and 0.10 at most with a thicker slab (9 holes, in PBEsol); by 0.01 eV on average and 0.08 at most with a finer k-mesh (15 holes, in PBEsol); by 0.03 eV on average and 0.13 at most with a cutoff of 600 eV and exact projectors (9 holes, in r²SCAN). Between our thin slabs of one compound, the distance of the substrate's own lines from each other varies by up to about 0.4 eV (0.7 in SrTiO₃). No shift of a surface species from a free molecule was checked against measurements, and such a one also has the error of the face's vacuum level. The lines are for this coverage, and include the field of the species in the other cells. In three PBEsol tests outside metals, a quarter of the coverage moved a line by 0.14 to 0.37 eV, or 14 to 27% of the species' change to the vacuum level. A line also depends on its structure: bonds 0.02 Å shorter moved one molecule's Hf 4f by 0.22 eV.", "substrate": {"about": "Its own lines are of a hole on one atom near the clean slab's middle, which is only 4 Å under its outermost atoms, moved by their initial-state shifts to the mean of that element's atoms there.", "binding_energy_eV": {"Al 2p3/2": {"r²SCAN": 77.53, "HSE06": 77.4, "PBEsol": 77.48}, "N 1s": {"r²SCAN": 401.11, "HSE06": 401.12, "PBEsol": 401.35}}, "electronic_permittivity_in_the_slab's_middle_in_r²SCAN": 4.4, "change_of_the_vacuum_level_from_the_clean_face's_in_r²SCAN_eV": 0.19}, "lines": [{"line": "Al 2p3/2", "atom": "Al1", "which_is": "surface Al bonded to H and 3 N", "atoms_like_it_with_itself": 1, "bond_lengths_ang": {"H": [1.62], "N": [1.83, 1.95, 1.95]}, "height_over_the_clean_face's_outermost_heavy_atom_ang": 0.1, "binding_energy_eV": {"r²SCAN": 77.24, "HSE06": 77.12, "PBEsol": 77.23}, "shifts": [{"from": "the substrate's own line", "eV": {"r²SCAN": -0.3, "HSE06": -0.28, "PBEsol": -0.26}, "initial-state_part_in_r²SCAN_eV": -0.47, "final-state_part_in_r²SCAN_eV": 0.17}], "in_r²SCAN": {"bader_charge_without_and_with_the_hole_e": [2.35, 2.52], "correction_for_the_hole's_images_already_included_eV": 3.27}}, {"line": "N 1s", "atom": "N2", "which_is": "surface N bonded to H and 3 Al", "atoms_like_it_with_itself": 1, "bond_lengths_ang": {"H": [1.02], "Al": [1.85, 1.93, 1.93]}, "height_over_the_clean_face's_outermost_heavy_atom_ang": 0.0, "binding_energy_eV": {"r²SCAN": 402.7, "HSE06": 402.71, "PBEsol": 402.83}, "shifts": [{"from": "the substrate's own line", "eV": {"r²SCAN": 1.59, "HSE06": 1.59, "PBEsol": 1.47}, "initial-state_part_in_r²SCAN_eV": 0.96, "final-state_part_in_r²SCAN_eV": 0.63}], "in_r²SCAN": {"bader_charge_without_and_with_the_hole_e": [-2.05, -1.61], "correction_for_the_hole's_images_already_included_eV": 3.23}}], "agreement_of_the_functionals": {"shifts_whose_sign_they_agree_on": 2, "shifts_whose_sign_they_disagree_on": 0, "their_mean_span": "0.08 eV, or 9% of the shifts' mean size"}, "clean_face's_top_atoms'_binding_energies_in_r²SCAN_eV": ["N bonded to 3 Al, 0.0 Å deep: 400.17", "Al bonded to 3 N, 0.2 Å deep: 78.31", "Al bonded to 4 N, 0.8 Å deep: 77.14", "N bonded to 4 Al, 0.8 Å deep: 401.69"], "structure": {"about": "In Å, with z along the outward normal. The atoms with lines are numbered, and the rest of the species and the slab's nearest atoms follow.", "cell_ang": [[10.556, 0.0, 0.0], [-4.685, 8.773, 0.0], [0.0, 0.0, 21.0]], "atoms": ["Al1 0.00 0.00 0.00", "N2 1.55 -2.90 -0.11", "H 1.37 -2.57 0.84", "H 0.34 -0.63 1.45", "N -0.86 1.61 -0.16", "Al 2.41 -4.52 -0.35", "Al -0.19 -3.04 -0.94", "Al 2.63 -1.53 -0.94", "N -1.01 -1.35 -0.98", "N 1.68 0.09 -0.98", "Al -2.46 1.32 -0.93", "Al 0.27 2.78 -0.93", "N 1.30 -5.77 -1.01", "N 4.08 -4.29 -1.01", "N 0.15 -3.54 -2.77", "N 2.86 -2.10 -2.77", "N 4.25 -1.38 -0.13", "Al 2.71 1.46 -0.34", "Al -2.72 -1.44 -0.34", "N -1.21 -4.30 -0.13", "Al -1.30 -0.81 -2.79", "Al 1.39 0.63 -2.79", "Al 5.09 -2.92 -0.35", "Al -0.41 -5.85 -0.35", "N 1.91 3.01 -0.15", "N -3.57 0.09 -0.15"]}, "run_times": ["the ground state of a slab in VASP, in PBEsol and then r²SCAN and then HSE06, with its answer to a field (98 atoms): 562 s on 16 vCPUs (AMD EPYC).", "a core hole of a slab in VASP, in PBEsol and then r²SCAN and then HSE06, 2 runs (98 atoms): 288 to 373 s each on 16 vCPUs (AMD EPYC)."]}